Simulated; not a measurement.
{"series": "RuH2*, on the clean faces of conductors", "what_changes": "the face", "about": "These values are gathered from the members' own records, and the series may have further members that aren't given here. A pair of members is compared in the methods that have both. The methods disagree on it if two put it in opposite orders, each by more than any stated margin, and it's otherwise too close to tell if one is within that margin. Signs are counted likewise. A percentage is null where the mean size is within the margin. Agreement between methods doesn't show that they're right.", "quantities": [{"quantity": "the energy of Ru(solid) + H2(g) → RuH2*, in eV", "methods_and_checks": ["Plane-wave PAW DFT. rev-vdW-DF2 made the structures and vibrations, from starts that learned potentials proposed, and r²SCAN+rVV10, optB88-vdW and RPBE are single points on those structures. optB88-vdW is close kin to rev-vdW-DF2, so their agreement shows little, and RPBE has no dispersion, so it binds large fragments too weakly. A star marks what is adsorbed. Each fragment is alone in its cell on a clean face, where a film that grows is crowded and rough. Energies are electronic, with no zero-point energy unless they say so. Against 9 binding energies of H, O and small molecules on Ru, Rh and Ir, derived from measurements, the mean absolute error was 0.33 eV (29% of the mean size) in rev-vdW-DF2, 0.49 (43%) in r²SCAN+rVV10, 0.33 (29%) in optB88-vdW and 0.29 (25%) in RPBE. In rev-vdW-DF2, all of them were too strong. RPBE's error is mostly that of NH₃ and two alkanes, which it binds too weakly or not at all. In rev-vdW-DF2, 7 differences between them of over 0.2 eV (0.61 on average) were 25% off, and 100% had the right sign. So rev-vdW-DF2 missed our pass mark (0.2 eV and 25%, with differences under 50% off and 85% right in sign). Trends between faces are barely tested. No measured case had a halogen, a precursor or a large ligand, or was on Mo or a compound. In all 26 whole reactions that were checked against tabulated enthalpies (of metal halides, carbonyls and RuO₄), all four methods put the way from the gaseous precursor to the film too far uphill, by a mean 1.6 to 1.9 eV a molecule (47% to 57% of the mean size). Their spread doesn't show this error, and how it's shared among the steps is unknown."], "members": [{"member": "CsCl-type RuSi(110)", "rev-vdW-DF2": 0.76, "r²SCAN+rVV10": 0.59, "optB88-vdW": 0.76, "RPBE": 0.84}, {"member": "Ru(0001)", "rev-vdW-DF2": 0.49, "r²SCAN+rVV10": 0.3, "optB88-vdW": 0.48, "RPBE": 0.65}, {"member": "RuAl(100)", "rev-vdW-DF2": 0.1, "r²SCAN+rVV10": 0.13, "optB88-vdW": -0.04, "RPBE": -0.16}, {"member": "RuAl(110)", "note": "It has a moment, but r²SCAN+rVV10 would make the whole slab a magnet. So that method ran without spin, and its energy includes rev-vdW-DF2's change with spin, of -0.00 eV. In DFT 1 of its 5 starts didn't stay whole, and the lowest of those became RuH* + H*, so this minimum may be a high and short-lived one, whose energy is no guide to how strongly the face binds it.", "rev-vdW-DF2": 0.82, "r²SCAN+rVV10": 0.75, "optB88-vdW": 0.83, "RPBE": 0.95}], "agreement": {"margin": 0.05, "all methods but RPBE": {"on_each_member's_sign": {"agree": 3, "disagree": 0, "too_close_to_tell": 1}, "on_each_pair's_order": {"agree": 6, "disagree": 0}}, "all methods": {"on_each_member's_sign": {"agree": 3, "disagree": 1}, "on_each_pair's_order": {"agree": 6, "disagree": 0}}, "r²SCAN+rVV10 against rev-vdW-DF2": {"on_each_member's_sign": {"agree": 4, "disagree": 0}, "on_each_pair's_order": {"agree": 6, "disagree": 0}, "mean_difference": -0.1, "mean_absolute_difference_as_percent_of_the_mean_size": 21.2, "mean_absolute_difference_in_changes_between_members_as_percent_of_their_mean_size": 31.3}, "optB88-vdW against rev-vdW-DF2": {"on_each_member's_sign": {"agree": 3, "disagree": 0, "too_close_to_tell": 1}, "on_each_pair's_order": {"agree": 6, "disagree": 0}, "mean_difference": -0.035, "mean_absolute_difference_as_percent_of_the_mean_size": 7.4, "mean_absolute_difference_in_changes_between_members_as_percent_of_their_mean_size": 18.9}, "RPBE against rev-vdW-DF2": {"on_each_member's_sign": {"agree": 3, "disagree": 1}, "on_each_pair's_order": {"agree": 6, "disagree": 0}, "mean_difference": 0.0275, "mean_absolute_difference_as_percent_of_the_mean_size": 29.0, "mean_absolute_difference_in_changes_between_members_as_percent_of_their_mean_size": 53.9}}}]}